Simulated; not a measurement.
{"material": "amorphous Al₄₅Si₂₈Sr₂₇ oxide", "nominal_atomic_percent": {"Al": 17.96, "O": 60.08, "Si": 11.18, "Sr": 10.78}, "how_its_cells_were_made": "The learned potential PET-MAD-S 1.6 cooled 6 melts of about 100 atoms (starting temperature 3900 to 4200 K) at 86 to 93 K/ps, with its pressure corrected to DFT's, to 45% of their starting temperature, and then to 300 K in a few ps. VASP, in r²SCAN+rVV10 without spin, then relaxed each glass's atoms and volume at 0 K. Springs kept the hot anions from pairing. So fast a quench leaves more disorder than a real glass has, and the composition may really crystallise or unmix.", "cell": "Number 5 of 6. One cell's values scatter about the glass's.", "atoms_in_the_cell": {"Al": 18, "O": 62, "Si": 12, "Sr": 11}, "structure": {"method": "A learned potential's quench, last relaxed in r²SCAN+rVV10 by our DFT code.", "cubic_cell_side_angstrom": 11.292, "positions_angstrom": {"Al": [[8.73, 6.3, 4.54], [4.18, 8.14, 7.68], [8.38, 2.26, 1.72], [0.3, 9.87, 0.15], [1.88, 3.78, 9.28], [4.17, 11.29, 4.42], [5.3, 2.36, 2.88], [8.83, 8.66, 10.21], [4.61, 11.22, 1.37], [10.23, 1.97, 6.05], [8.61, 7.01, 7.64], [11.28, 3.15, 3.62], [9.94, 4.23, 0.4], [8.23, 3.14, 4.16], [3.53, 7.1, 1.31], [1.55, 1.26, 4.98], [3.8, 5.99, 9.85], [1.76, 9.46, 5.78]], "O": [[5.48, 5.91, 10.41], [4.36, 10.46, 2.91], [10.45, 8.75, 10.81], [8.05, 10.16, 10.68], [2.48, 2.29, 6.08], [1.13, 8.79, 4.29], [0.18, 0.32, 0.1], [6.24, 0.08, 0.71], [10.26, 4.99, 10.18], [5.09, 4.09, 2.69], [7.11, 2.37, 2.95], [2.49, 11.03, 5.09], [3.04, 5.51, 1.9], [7.25, 10.21, 6.94], [7.81, 4.79, 4.44], [3.95, 5.74, 4.51], [5.56, 8.05, 6.48], [11.2, 0.66, 5.32], [1.3, 2.2, 9.94], [3.0, 8.39, 6.32], [4.19, 1.13, 7.82], [3.98, 10.28, 11.29], [5.69, 8.26, 9.12], [9.63, 2.71, 3.04], [8.33, 3.59, 0.64], [0.74, 4.56, 2.95], [3.55, 9.45, 8.8], [9.28, 9.71, 4.1], [7.7, 7.36, 10.69], [3.11, 3.6, 8.11], [4.28, 1.66, 1.6], [5.06, 6.77, 2.27], [10.09, 1.17, 7.62], [7.59, 1.45, 8.61], [6.75, 9.09, 4.42], [1.22, 1.91, 3.35], [7.21, 6.21, 8.36], [5.06, 3.3, 6.48], [9.29, 3.55, 8.12], [5.05, 10.45, 5.66], [8.56, 2.09, 5.49], [11.15, 3.32, 5.37], [9.91, 5.45, 1.66], [9.84, 1.89, 10.08], [7.71, 9.51, 1.95], [0.49, 7.13, 2.25], [2.62, 4.83, 10.45], [10.1, 6.08, 7.78], [1.63, 9.47, 10.37], [8.2, 7.32, 3.19], [0.61, 4.39, 8.24], [2.75, 8.31, 2.24], [9.14, 8.46, 8.48], [3.41, 7.59, 10.9], [4.83, 1.58, 4.35], [8.73, 0.59, 1.37], [10.43, 6.05, 4.27], [0.7, 9.69, 7.16], [3.61, 6.54, 8.22], [0.58, 9.69, 1.86], [11.17, 2.95, 0.69], [8.27, 7.14, 5.97]], "Si": [[9.08, 1.97, 8.64], [10.34, 4.71, 8.6], [11.26, 1.8, 10.82], [11.02, 5.83, 2.78], [8.06, 8.92, 3.44], [6.28, 9.42, 5.96], [1.22, 8.49, 2.72], [6.49, 6.96, 9.63], [4.29, 5.43, 2.97], [7.69, 10.72, 0.87], [3.8, 2.54, 7.11], [3.23, 9.2, 10.38]], "Sr": [[10.59, 0.07, 2.98], [9.67, 10.11, 6.51], [4.27, 8.27, 4.2], [7.28, 5.83, 1.38], [6.04, 10.85, 9.31], [6.44, 1.3, 6.39], [1.98, 0.15, 8.35], [2.38, 3.26, 1.32], [5.95, 5.49, 6.27], [0.38, 7.86, 8.78], [1.81, 4.8, 6.01]]}}, "density": {"method": "The volume that VASP's r²SCAN+rVV10 gave after the learned potential's quench.", "known_error": "It was 4% from the measured density (root mean square) in 45 oxide glasses and dense films.", "g_per_cm3": 3.2}, "thermal_conductivity": {"method": "Calculated by the harmonic theory of Allen and Feldman, in r²SCAN+rVV10 without spin, by our plane-wave PAW DFT code. That relaxed the cell's atoms again at its volume, to 0.003 eV/Å, and found its force constants by perturbation theory, at 500 eV and Γ. They were interpolated to 4×4×4 wavevectors, with the long-ranged forces of the Born charges. A mode's diffusivity sums its couplings to the others by the heat flux, and we gave that sum's delta function a Gaussian's standard deviation of 1.3 meV, which is four spacings of the lower half of the modes. The modes have Bose–Einstein statistics, and the structure is frozen at every temperature. Anharmonicity, the long free paths of sound waves, any electrons' heat and a film's interfaces are left out.", "known_error": "It usually reads low, and it failed its check on films. For about 55 bulk oxide glasses at room temperature, it gave a median 0.8 of the measured value, and 0.65 to 1.1 for eight in ten. About a quarter of those were measured as diffusivities, which we multiplied by our own heat capacities. For 19 oxide and nitride films the median was 0.8 too, but that range was 0.5 to 1.6, and it predicted the changes between one laboratory's films no better than assuming none. In–Zn and In–Ga–Zn oxides read 0.45 to 0.75, and no oxide of Hf or Zr could be checked. Other temperatures are nearly unchecked, and the cold values can be much lower still, as Si₃N₄'s was at 100 K.", "at_300_k_w_per_m_k": 0.817, "along_x_y_and_z_at_300_k_w_per_m_k": [0.805, 0.883, 0.764], "by_temperature_w_per_m_k": {"100 K": 0.428, "150 K": 0.582, "200 K": 0.687, "250 K": 0.762, "300 K": 0.817, "400 K": 0.89, "500 K": 0.932, "600 K": 0.959}}, "dielectric_response": {"method": "Perturbation theory in r²SCAN+rVV10 by our DFT code, on a shifted 2×2×2 mesh, with the ions' part from the harmonic modes at Γ. One soft mode can dominate that part in a cell.", "known_error": "These weren't themselves checked against measurements. In 356 oxide cells both constants were a median 2% above those of a method in VASP, whose static constant erred by about 25% against measured oxides. That one was 1.6 to 1.8 times too high for five of nine films with much La or Zr, and only 0.4 to 0.6 of the four highest measured constants, those of Nb₂O₅, SrTa₂O₆, LaLuO₃ and a bismuth borate.", "electronic_dielectric_constant": 2.59, "static_dielectric_constant": 7.8, "mean_born_charges_e": {"Al": 2.57, "O": -1.76, "Si": 3.04, "Sr": 2.43}}, "run_times": ["r²SCAN+rVV10 relaxation, perturbation theory with a field and Allen–Feldman sums in our DFT code (103 atoms): 542 s on 16 vCPUs (AMD EPYC)."]}